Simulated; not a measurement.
{"formula": "Ba2Mg2GeSi", "space_group": "P4mm", "property": "electric field gradients and quadrupole couplings", "method": {"name": "r²SCAN", "program": "dft", "known_error": "In our tests on 74 crystals, 83 quadrupole couplings of various elements lay typically 10% from the measured ones, and within 25% four times in five, though small ones can be far off."}, "notes": ["The gradients are for atoms at rest. Vzz is the tensor's principal value of largest size. A coupling is the size of eQVzz/h, for the isotope's tabulated quadrupole moment Q (Stone, IAEA, INDC(NDS)-0833, 2021). A site's number counts its element's sites in the structure's order."], "caution": "Some of these results are doubtful; see the notes after them.", "values": {"sites": {"Ba1": {"Vzz_1e21_V_per_m2": 4.79, "asymmetry": 0.0, "isotope": "137Ba", "quadrupole_coupling_size_MHz": 27.3, "highest_NQR_line_MHz": 13.7}, "Ba2": {"Vzz_1e21_V_per_m2": 4.69, "asymmetry": 0.0, "isotope": "137Ba", "quadrupole_coupling_size_MHz": 26.8, "highest_NQR_line_MHz": 13.4}, "Mg": {"Vzz_1e21_V_per_m2": -0.1, "asymmetry": 0.78, "Vzz_axis": "at right angles to c", "isotope": "25Mg", "quadrupole_coupling_size_MHz": 0.474, "highest_NQR_line_MHz": 0.13}, "Ge": {"Vzz_1e21_V_per_m2": 2.67, "asymmetry": 0.0, "isotope": "73Ge", "quadrupole_coupling_size_MHz": 12.7, "highest_NQR_line_MHz": 2.11}, "Si": {"Vzz_1e21_V_per_m2": 0.79, "asymmetry": 0.0}}}, "structure": {"cell": {"a": 4.662, "c": 7.882}, "sites": [["Ba", "1a", 0, 0, 0], ["Ba", "1b", 0.5, 0.5, 0.3241], ["Mg", "2c", 0.5, 0, 0.6631], ["Ge", "1a", 0, 0, 0.4568], ["Si", "1b", 0.5, 0.5, 0.8641]], "relaxed_in": "r²SCAN", "starting_structure": "a calculated one from the Open Quantum Materials Database"}, "ground_state": {"method": "r²SCAN", "program": "dft", "energy_above_hull_meV_per_atom": 0, "magnetic_order": "none"}, "notes_on_the_results": {"notes": ["At Ba1, Ba2, Ge and Si, a coarser mesh of k-points may change the gradient by up to a quarter, or by 0.04 × 10²¹ V/m² where it is small."]}, "run_times": {"this_property": ["r²SCAN single point with electric field gradients (6 atoms, 2,268 k-points): 15 s on 16 vCPUs (AMD EPYC).", "r²SCAN single point with electric field gradients (6 atoms, 1,152 k-points): 23 s on 4 vCPUs (AMD EPYC).", "Together these used 5.5 vCPU-minutes."]}}